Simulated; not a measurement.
{"formula": "BaPdTeO6", "space_group": "P312", "property": "shifts of the vibrations at Γ with pressure", "method": {"name": "harmonic modes at Γ, from force constants by perturbation theory in r²SCAN, in cells with 2% less and more volume, with the shape and atoms relaxed", "program": "The DFT code, with our own scripts for the modes and their slopes", "known_error": "In our tests on 14 insulators without moments, half of 62 measured slopes, all under 10 cm⁻¹ per GPa, were met within 0.4, and nine in ten within 1.1."}, "notes": ["A Grüneisen parameter is −d ln ν/d ln V, and a slope is that times the frequency over the bulk modulus, both at zero pressure and 0 K.", "In our tests, two codes' Grüneisen parameters differed by up to 0.15 for lines above 170 cm⁻¹, and mostly by up to 0.4 for those from 90 to 150, and none under 90 was compared. For a line near 90 cm⁻¹ that pressure softens fast, they were −5.9 and −4.4.", "Polar modes are taken at their transverse frequencies.", "The values leave out spin–orbit coupling.", "The remaining notes are on the crystal's structure and ground state.", "In our tests on compounds of Rh, Ir, Pd, Pt or Au with oxygen or a halogen, the gap in r²SCAN was typically 30 to 50% narrower than HSE06's, which may itself be too wide."], "values": {"highest_mode_slope_cm-1_per_GPa": 5.1, "highest_mode_gruneisen_parameter": 0.73, "least_gruneisen_parameter_of_modes_from_50_cm-1": -0.21, "modes": [{"frequency_cm-1": 92, "symmetry": "E", "allowed_in": "Raman and infrared", "gruneisen_parameter": 3.0, "slope_cm-1_per_GPa": 2.9, "kinetic_energy_and_motion": "Ba 70%"}, {"frequency_cm-1": 120, "symmetry": "A2", "allowed_in": "infrared", "gruneisen_parameter": 1.7, "slope_cm-1_per_GPa": 2.1, "kinetic_energy_and_motion": "Ba 62%, O 23%"}, {"frequency_cm-1": 201, "symmetry": "A2", "allowed_in": "infrared", "gruneisen_parameter": 0.14, "slope_cm-1_per_GPa": 0.3, "kinetic_energy_and_motion": "Te 53%, Pd 38%"}, {"frequency_cm-1": 215, "symmetry": "E", "allowed_in": "Raman and infrared", "gruneisen_parameter": -0.21, "slope_cm-1_per_GPa": -0.5, "kinetic_energy_and_motion": "O 98%"}, {"frequency_cm-1": 244, "symmetry": "A2", "allowed_in": "infrared", "gruneisen_parameter": 0.78, "slope_cm-1_per_GPa": 2.0, "kinetic_energy_and_motion": "O 83%"}, {"frequency_cm-1": 309, "symmetry": "A1", "allowed_in": "Raman", "gruneisen_parameter": 0.15, "slope_cm-1_per_GPa": 0.5, "kinetic_energy_and_motion": "O 100%"}, {"frequency_cm-1": 313, "symmetry": "E", "allowed_in": "Raman and infrared", "gruneisen_parameter": 0.14, "slope_cm-1_per_GPa": 0.5, "kinetic_energy_and_motion": "O 52%, Te 39%"}, {"frequency_cm-1": 323, "symmetry": "E", "allowed_in": "Raman and infrared", "gruneisen_parameter": 0.41, "slope_cm-1_per_GPa": 1.4, "kinetic_energy_and_motion": "O 49%, Pd 40%"}, {"frequency_cm-1": 491, "symmetry": "E", "allowed_in": "Raman and infrared", "gruneisen_parameter": 1.1, "slope_cm-1_per_GPa": 5.6, "kinetic_energy_and_motion": "O 82%, Pd 16%; stretches Pd–O"}, {"frequency_cm-1": 549, "symmetry": "E", "allowed_in": "Raman and infrared", "gruneisen_parameter": 0.99, "slope_cm-1_per_GPa": 5.7, "kinetic_energy_and_motion": "O 99%; stretches Pd–O"}, {"frequency_cm-1": 560, "symmetry": "A2", "allowed_in": "infrared", "gruneisen_parameter": 0.92, "slope_cm-1_per_GPa": 5.4, "kinetic_energy_and_motion": "O 92%; stretches Pd–O and Te–O"}, {"frequency_cm-1": 571, "symmetry": "E", "allowed_in": "Raman and infrared", "gruneisen_parameter": 0.84, "slope_cm-1_per_GPa": 5.0, "kinetic_energy_and_motion": "O 96%; stretches Te–O"}, {"frequency_cm-1": 584, "symmetry": "A1", "allowed_in": "Raman", "gruneisen_parameter": 0.86, "slope_cm-1_per_GPa": 5.2, "kinetic_energy_and_motion": "O 100%; stretches Pd–O"}, {"frequency_cm-1": 615, "symmetry": "A2", "allowed_in": "infrared", "gruneisen_parameter": 0.82, "slope_cm-1_per_GPa": 5.2, "kinetic_energy_and_motion": "O 74%; stretches Te–O and Pd–O"}, {"frequency_cm-1": 662, "symmetry": "E", "allowed_in": "Raman and infrared", "gruneisen_parameter": 0.78, "slope_cm-1_per_GPa": 5.4, "kinetic_energy_and_motion": "O 94%; stretches Te–O"}, {"frequency_cm-1": 669, "symmetry": "A1", "allowed_in": "Raman", "gruneisen_parameter": 0.73, "slope_cm-1_per_GPa": 5.1, "kinetic_energy_and_motion": "O 100%; stretches Te–O"}], "bulk_modulus_GPa": 96, "percent_change_of_axes_for_1_percent_of_volume": {"a": 0.22, "c": 0.57}}, "structure": {"cell": {"a": 5.22, "c": 5.841}, "sites": [["Ba", "1a", 0, 0, 0], ["Pd", "1d", "1/3", "2/3", 0.5], ["Te", "1f", "2/3", "1/3", 0.5], ["O", "6l", 0.3798, 0.0095, 0.6873]], "relaxed_in": "r²SCAN", "starting_structure": "a calculated one from the Alexandria database"}, "ground_state": {"method": "r²SCAN", "program": "dft", "energy_above_hull_meV_per_atom": 0, "magnetic_order": "none"}, "notes_on_the_results": {"notes": ["A separate calculation of its harmonic spectrum, by frozen waves, found no imaginary mode at its own wavevectors."]}, "run_times": {"this_property": ["r²SCAN relaxation in a fixed cell, 5 runs (9 atoms, 7×7×7 k-mesh): from 7 s (2 steps) to 12 s (4 steps) on 16 vCPUs (AMD EPYC), summing to 46 s.", "r²SCAN DFPT Γ-point phonons with their ground state, 3 runs (9 atoms, 5×5×5 k-mesh): 14 to 30 s each on 16 vCPUs (Intel Xeon), summing to 64 s.", "Together these used 29 vCPU-minutes."]}}